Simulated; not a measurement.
{"series": "Knocking atoms off bare amorphous HfO₂, then modified (O replaced by 2 Cl: 6 in the cell, or 5.0 per nm²), along the normal", "what_changes": "the kicked atoms", "about": "These values are gathered from the members' own records, and the series may have further members that aren't given here. A pair of members is compared in the methods that have both. The methods disagree on it if two put it in opposite orders, each by more than any stated margin, and it's otherwise too close to tell if one is within that margin. Signs are counted likewise. A percentage is null where the mean size is within the margin. Agreement between methods doesn't show that they're right.", "quantities": [{"quantity": "the least kick that takes it off, in eV", "methods_and_checks": ["Molecular dynamics in r²SCAN in VASP, on few k-points, with each threshold found to within 3%. Where surfaces are compared, each has one site, chosen for its few bonds to the host, and beside a foreign atom if any is. It needn't be the easiest site. A group's atoms all get the same velocity, and the threshold for a recoil of just one of them could be quite different. A sample was searched again in other functionals. Three thresholds in r²SCAN were checked against electron-beam damage. A threshold's largest part is the energy to free an atom, which was checked by 24 elements' cohesive energies, without zero-point or spin–orbit terms. In r²SCAN those are a mean of 0.36 eV (6%) off, and the differences between elements 0.51 eV (25%), of which 94% have the right sign. The three thresholds meet the marks that were set beforehand, and those differences miss theirs, of 20%. Neither check has a surface of this sort, so it's unchecked."], "members": [{"member": "HfCl from atom 82, with 8 bonds to Cl, Hf and O", "note": "HfCl₂O leaves. Its own record lists doubts.", "r²SCAN": 16.3}, {"member": "HfCl₃ from atom 79, with 3 bonds to Cl and O", "note": "HfCl₄ leaves. Its own record lists doubts.", "r²SCAN": 2.36}, {"member": "HfCl₄ from atom 79, with 3 bonds to Cl, Hf and O", "note": "Its own record lists doubts.", "r²SCAN": 2.49}]}, {"quantity": "the frozen removal energy, in eV", "methods_and_checks": ["In VASP, on few k-points. The energy to take the kicked atoms far away with every atom frozen, theirs and the slab's, as single points on the r²SCAN structure. The slab and the free atoms are each neutral, and each the lowest that a few starting spins led to. The other methods start from r²SCAN's electronic states, and only rVV10 has long-range dispersion. Nothing relaxes, so it's more than a desorption energy. It can't be measured."], "members": [{"member": "HfCl from atom 82, with 8 bonds to Cl, Hf and O", "note": "Its own record lists doubts.", "r²SCAN": 20.45, "r²SCAN+rVV10": 20.97, "PBEsol": 20.13, "RPBE": 17.57, "HSE06": 20.49}, {"member": "HfCl₃ from atom 79, with 3 bonds to Cl and O", "note": "Its own record lists doubts.", "r²SCAN": 6.78, "r²SCAN+rVV10": 7.25, "PBEsol": 6.65, "RPBE": 5.38, "HSE06": 6.68}, {"member": "HfCl₄ from atom 79, with 3 bonds to Cl, Hf and O", "note": "Its own record lists doubts.", "r²SCAN": 3.89, "r²SCAN+rVV10": 4.47, "PBEsol": 3.71, "RPBE": 2.38, "HSE06": 3.54}], "agreement": {"margin": 0.1, "all methods": {"on_each_member's_sign": {"agree": 3, "disagree": 0}, "on_each_pair's_order": {"agree": 3, "disagree": 0}}, "r²SCAN+rVV10 against r²SCAN": {"on_each_member's_sign": {"agree": 3, "disagree": 0}, "on_each_pair's_order": {"agree": 3, "disagree": 0}, "mean_difference": 0.523, "mean_absolute_difference_as_percent_of_the_mean_size": 5.0, "mean_absolute_difference_in_changes_between_members_as_percent_of_their_mean_size": 0.7}, "PBEsol against r²SCAN": {"on_each_member's_sign": {"agree": 3, "disagree": 0}, "on_each_pair's_order": {"agree": 3, "disagree": 0}, "mean_difference": -0.21, "mean_absolute_difference_as_percent_of_the_mean_size": 2.0, "mean_absolute_difference_in_changes_between_members_as_percent_of_their_mean_size": 1.1}, "RPBE against r²SCAN": {"on_each_member's_sign": {"agree": 3, "disagree": 0}, "on_each_pair's_order": {"agree": 3, "disagree": 0}, "mean_difference": -1.93, "mean_absolute_difference_as_percent_of_the_mean_size": 18.6, "mean_absolute_difference_in_changes_between_members_as_percent_of_their_mean_size": 8.9}, "HSE06 against r²SCAN": {"on_each_member's_sign": {"agree": 3, "disagree": 0}, "on_each_pair's_order": {"agree": 3, "disagree": 0}, "mean_difference": -0.137, "mean_absolute_difference_as_percent_of_the_mean_size": 1.6, "mean_absolute_difference_in_changes_between_members_as_percent_of_their_mean_size": 2.4}}}]}